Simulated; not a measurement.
{"formula": "PaOSBr", "space_group": "R3m", "property": "spin–orbit splittings at the band edges", "method": {"name": "r²SCAN with spin–orbit coupling", "program": "dft", "known_error": "In our tests on 11 semiconductors with no atom heavier than tellurium, r²SCAN's split-off energies were typically 5% under the measured ones (in Carrier and Wei, arXiv:cond-mat/0403409), while its gaps are usually too narrow, and its spin splittings have had only one test against measurement (Sakano et al., arXiv:1205.3005)."}, "notes": ["The bands, and so the gap, were made self-consistent with spin–orbit coupling, with no atom moved.", "Coordinates of k are in the reciprocal axes of the conventional cell.", "The remaining notes are on the crystal's structure and ground state.", "Few compounds of Pa have been made, so a missing competing phase is likelier than usual.", "Where empty 5f levels set the gap, that in r²SCAN+rVV10 can be far narrower than a hybrid functional's, and we haven't tested it against measurement.", "With spin–orbit coupling a gap in r²SCAN+rVV10 is usually too narrow, so it needn't be nearer the real one than the gap without."], "structure": {"cell": {"a": 3.829, "c": 20.625}, "sites": [["Pa", "3a", 0, 0, 0], ["O", "3a", 0, 0, 0.3235], ["S", "3a", 0, 0, 0.7462], ["Br", "3a", 0, 0, 0.5598]], "relaxed_in": "r²SCAN+rVV10", "starting_structure": "a calculated one from the Alexandria database"}, "values": {"r²SCAN_gap_without_the_coupling_eV": 1.8, "r²SCAN_gap_with_the_coupling_eV": 1.42, "valence_top_at": "Γ", "conduction_bottom_at": "near k = (0.33, 0.33, 0.25)", "valence_spin_splitting_meV": 0, "valence_spin_splitting_coefficient_α_eV_Å": "under 0.05", "conduction_spin_splitting_meV": 200}, "ground_state": {"method": "r²SCAN+rVV10", "program": "dft", "energy_above_hull_meV_per_atom": 4, "magnetic_order": "none"}, "notes_on_the_results": {"notes": ["Without the coupling, the valence edge at Γ has three levels within 219 meV. With it, the second pair of levels there lies 212 meV lower than the first, and the third 512 meV lower. The closest fit to one threefold level has a split-off energy of 365 meV. That doesn't count as a value, since the fit misses one of the levels by 52 meV.", "Without the coupling, the conduction edge isn't a threefold level that lies clear of the other bands, so it gets no split-off energy.", "Spins at the valence edge: the band's two branches lie within 1 meV of each other. Near Γ they have no splitting that is linear in k, or one with a coefficient under 0.05 eV Å. The fit gives about 0.014, which is too small to be resolved here.", "Spins at the conduction edge: the band's two branches lie 200 meV apart. The edge is a valley away from the k-points at which time reversal makes them meet, so it has no linear coefficient. Of such points the band comes nearest to the edge at Γ, 163 meV higher, near which its branches part by 2αk, with α of 0.59 eV Å across [0 0 1] and next to nothing along it."]}, "run_times": {"this_property": ["r²SCAN single point, 2 runs (4 atoms): 6 s (108 k-points) and 10 s (500 k-points) on 4 vCPUs (Intel Xeon).", "r²SCAN single point with band energies, 3 runs (4 atoms, 108 k-points): from 8 s (bands at 48 k-points) to 13 s (bands at 30 k-points) on 4 vCPUs (Intel Xeon), summing to 32 s.", "r²SCAN+SOC single point with band energies (4 atoms, 108 k-points, with a search for the band edges over many further k-points): 7 s on 16 vCPUs (Intel Xeon).", "Together these used 5.1 vCPU-minutes."]}}